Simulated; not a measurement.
{"conductor": "TiSi2 (C54)", "space_group": "Fddd", "boundary": "(011) twin boundary", "disorientation_deg": 88, "guest": "W in place of Ti", "series": ["The resistance that guests add to the (011) twin boundary of TiSi2 (C54)", "The resistance that W adds to conductors' grain boundaries"], "method": "Landauer transmission at zero bias between two semi-infinite perfect crystals, from plane-wave PAW DFT in our DFT code, in r²SCAN, PBEsol and LAK (the meta-GGA of Lebeda, Aschebrock and Kümmel), all on one structure. The junction's potential comes from a slab of 98 atoms, with about 15 Å or more of each crystal, k-points that span 38 Å or more, a Gaussian smearing of 0.1 eV and no search for lower electronic states. Each crystal's potential comes from a bulk run of its own. The plane waves fade out smoothly around 360 eV in r²SCAN, 330 eV in PBEsol and 570 eV in LAK. The conductance per area, G, is averaged over the electrons' energies at 300 K, with the atoms at rest, and is summed over 1,237 inequivalent k-points in r²SCAN, which the program refined. With G₁ and G₂ the perfect crystals' ballistic conductances, the specific resistance is 1/G − (1/G₁ + 1/G₂)/2, a formula that takes the arriving electrons' directions to be randomised. 1 fΩ m² is 10⁻¹⁵ Ω m². Those sizes and methods are of the cell with 3.53 guests per nm². The clean boundary has the same cutoffs, in its own repeat.", "structure_found_by": "The clean boundary is flat, ordered and at 0 K. 1,394 trials on interatomic potentials, ranked by the learned potential PET-MAD, proposed its forms, at the crystal's own composition. r²SCAN relaxed the best in a periodic bicrystal, whose boundaries are about 12 Å apart, and this is the lowest that ended soundly, or the simplest that ties with it. It was then set between two perfect crystals at r²SCAN's lattice, which were held at the offset of that bicrystal's grains, and r²SCAN relaxed the 19 Å between them again, in a slab with about 7 Å or more of each. At 0.88 guests per nm², a learned potential proposed the guest's sites, r²SCAN relaxed 2 of them, and the lowest sound one was taken. Each denser cell starts from that site in a smaller repeat, with no new search, so it needn't be the lowest form at its coverage, and whether it would form wasn't calculated. Every cell was relaxed as a bicrystal with guests at one of its two boundaries, whose grains could part and slide, and then between perfect crystals as the clean one was. The guests are an ordered array, and not a random one. The dilute guest had no moment over 0.1 μB, so no cell has spin.", "tests": "On 15 ordered grain boundaries in 11 conductors, 25 Å of each crystal in the slab changed the resistance by at most 0.5%. Relaxing a region about 10 Å thicker around each of those boundaries changed its resistance by at most 2%. As a second code, SIESTA with TBtrans repeated 200 of our smaller ordered boundaries in PBEsol, on the same structures and by the same formula. Of those, 95 had a guest, and 183 were drawn at random. It gave no result on 2 more. Our DFT code's whole resistance differed from SIESTA's by a median 1.3%, and by at most 20%. In seven null tests, in which the guest was the host's own atom in a shaken supercell, the resistance came within 1.5% of the clean boundary's, and our margin for a real change is twice that. Without the refined run, what the guests add in the main method moved by a median 0.2% of the clean boundary's resistance, and by at most 3%, in 51 cells of 19 cases. A null test at copper's coherent twin was then 3.6% off, so without that run the margin is 7% at a boundary that reflects under a tenth.", "lab_check": "We found no usable measurement of what a known amount of an impurity adds to a boundary's resistance. On elemental metals' clean boundaries this method missed its lab check, as in earlier studies, since real polycrystals resisted up to several times as much.", "the_dilute_site": {"about": "In r²SCAN, PBEsol and RPBE, on r²SCAN's structures, scaled to each method's lattice, at a fixed length and at 0 K. A negative energy favours the boundary over the guest's lowest such site in the bulk. In 20 tests, twice the area moved such an energy by about 0.04 eV on average (3 to 6% of the mean size), and by 0.2 eV at most. The lab check above isn't of these energies.", "sort": "in place of Ti", "distance_from_the_boundary's_plane_A": 3.02, "segregation_energy_eV": {"r²SCAN": 0.09, "PBEsol": 0.09, "RPBE": 0.08}}, "by_coverage": [{"guests_per_nm2": 0.88, "guests'_spacing_along_their_rows_and_between_those_A": [11.2, 10.1], "doubts": ["Some of these results are doubtful; see the notes after them."], "results": {"r²SCAN": {"specific_resistance_fOhm_m2": 0.961, "conductance_per_fOhm_m2": 0.3854, "perfect_crystal's_ballistic_conductance_per_fOhm_m2": 0.612, "percent_of_channels_reflected": 37.0, "program's_estimate_of_the_k_sum's_error_in_the_conductance_percent": 0.7}, "PBEsol": {"specific_resistance_fOhm_m2": 0.918, "conductance_per_fOhm_m2": 0.3916, "perfect_crystal's_ballistic_conductance_per_fOhm_m2": 0.611, "percent_of_channels_reflected": 36.0, "program's_estimate_of_the_k_sum's_error_in_the_conductance_percent": 0.7}, "LAK": {"specific_resistance_fOhm_m2": 0.95, "conductance_per_fOhm_m2": 0.3884, "perfect_crystal's_ballistic_conductance_per_fOhm_m2": 0.615, "percent_of_channels_reflected": 36.9, "program's_estimate_of_the_k_sum's_error_in_the_conductance_percent": 0.6}}, "clean_boundary's_specific_resistance_fOhm_m2": {"r²SCAN": 0.827, "PBEsol": 0.783, "LAK": 0.814}, "added_resistance_fOhm_m2": {"r²SCAN": 0.134, "PBEsol": 0.135, "LAK": 0.136}, "added_as_percent_of_the_clean": {"r²SCAN": 16, "PBEsol": 17, "LAK": 17}, "agreement": "All 3 methods with a value have it raise the resistance, by 16% to 17%.", "in_r²SCAN": {"guest's_neighbours_within_1.25_times_its_shortest_bonds_A": {"Si": [2.49, 2.55, 2.56, 2.58, 2.65, 2.72, 2.76, 2.78, 2.79, 2.79]}, "widening_over_the_clean_boundary_A": -0.01, "grains'_slide_from_the_start_A": 0.0, "largest_change_in_a_distance_under_3.5_A_from_the_start_A": 0.01, "guest's_Bader_charge_e": 0.12}, "notes_on_the_results": {"doubts": ["In r²SCAN and PBEsol and LAK this cell or the clean one lacks the second, refined self-consistent run, so their difference is less sure."]}}, {"guests_per_nm2": 3.53, "guests'_spacing_along_their_rows_and_between_those_A": [4.8, 5.9], "doubts": ["Some of these results are doubtful; see the notes after them."], "results": {"r²SCAN": {"specific_resistance_fOhm_m2": 1.39, "conductance_per_fOhm_m2": 0.33, "perfect_crystal's_ballistic_conductance_per_fOhm_m2": 0.611, "percent_of_channels_reflected": 46.0, "program's_estimate_of_the_k_sum's_error_in_the_conductance_percent": 0.7}, "PBEsol": {"specific_resistance_fOhm_m2": 1.35, "conductance_per_fOhm_m2": 0.3348, "perfect_crystal's_ballistic_conductance_per_fOhm_m2": 0.611, "percent_of_channels_reflected": 45.2, "program's_estimate_of_the_k_sum's_error_in_the_conductance_percent": 0.6}, "LAK": {"specific_resistance_fOhm_m2": 1.39, "conductance_per_fOhm_m2": 0.3313, "perfect_crystal's_ballistic_conductance_per_fOhm_m2": 0.615, "percent_of_channels_reflected": 46.1, "program's_estimate_of_the_k_sum's_error_in_the_conductance_percent": 0.6}}, "clean_boundary's_specific_resistance_fOhm_m2": {"r²SCAN": 0.827, "PBEsol": 0.783, "LAK": 0.814}, "added_resistance_fOhm_m2": {"r²SCAN": 0.568, "PBEsol": 0.567, "LAK": 0.579}, "added_as_percent_of_the_clean": {"r²SCAN": 69, "PBEsol": 72, "LAK": 71}, "agreement": "All 3 methods with a value have it raise the resistance, by 69% to 72%.", "in_r²SCAN": {"guest's_neighbours_within_1.25_times_its_shortest_bonds_A": {"Si": [2.5, 2.55, 2.56, 2.58, 2.66, 2.73, 2.75, 2.77, 2.77, 2.81]}, "widening_over_the_clean_boundary_A": -0.03, "grains'_slide_from_the_start_A": 0.01, "largest_change_in_a_distance_under_3.5_A_from_the_start_A": 0.04, "guest's_Bader_charge_e": 0.12}, "notes_on_the_results": {"doubts": ["In r²SCAN and PBEsol and LAK this cell or the clean one lacks the second, refined self-consistent run, so their difference is less sure."]}}], "the_boundary": {"about": "In r²SCAN, for the clean boundary in the periodic bicrystal. A bond joins unlike atoms within 3.47 Å. An atom is disturbed if its neighbours lie, as a root mean square, over a tenth of the shortest bond from their places in either grain.", "lattice_constants_A": [4.779, 8.228, 8.521], "energy_J_m2": 0.273, "excess_volume_A3_per_A2": 0.12, "repeat's_area_A2": 28.3, "the_boundary's_plane_is": "a mirror", "disturbed_atoms_per_nm2": 35.3, "net_bonds_missing_per_nm2": 0.0, "shortest_distances_A": {"bicrystal": {"Si–Si": 2.31, "Si–Ti": 2.48, "Ti–Ti": 3.18}, "bulk": {"Si–Si": 2.52, "Si–Ti": 2.55, "Ti–Ti": 3.19}}}, "structure_at_3.53_guests_per_nm2": {"guest's_place_among_the_atoms_between_counted_from_0": 13, "repeat_in_the_plane_A": [[4.7789, 0.0, 0.0], [0.0, 5.9227, 0.0]], "lower_crystal": {"fills_the_heights_below_A": 2.525, "vectors_A": [[-4.7789, 0.0, 0.0], [0.0, -5.9227, 0.0], [2.3894, 2.8576, 2.9596]], "atoms_A": [["Ti", 4.185, 1.476, 5.965], ["Ti", 2.99, 1.58, 3.006], ["Si", 1.795, 0.755, -0.916], ["Si", 1.795, 2.612, 1.008], ["Si", 2.99, -0.349, 1.008], ["Si", 2.99, 3.509, 5.004]]}, "atoms_between_A": [["Ti", 1.792, 4.54, 3.009], ["Ti", 2.99, 1.58, 3.011], ["Si", 4.187, 5.47, 3.963], ["Si", 0.598, 2.507, 3.965], ["Si", 3.0, 3.509, 4.991], ["Si", 1.784, 0.538, 4.99], ["Ti", 0.603, 4.434, 5.971], ["Ti", 4.189, 1.481, 5.975], ["Si", 3.008, 5.33, 6.887], ["Si", 1.804, 2.389, 6.9], ["Si", 4.202, 3.404, 7.941], ["Si", 0.588, 0.469, 7.977], ["Ti", 3.006, 1.383, 8.901], ["W", 1.788, 4.349, 8.912], ["Si", 0.605, 2.292, 9.911], ["Si", 4.186, 5.273, 9.943], ["Si", 1.798, 0.322, 10.781], ["Si", 3.039, 3.279, 10.787], ["Ti", 4.152, 1.23, 11.914], ["Ti", 0.638, 4.201, 11.917], ["Si", 3.014, 3.267, 13.081], ["Si", 1.778, 0.29, 13.089], ["Si", 0.612, 2.299, 13.91], ["Si", 4.183, 5.261, 13.92], ["Ti", 3.009, 1.375, 14.941], ["Ti", 1.782, 4.333, 14.945], ["Si", 0.6, 0.44, 15.903], ["Si", 4.194, 3.399, 15.903], ["Si", 2.997, 5.355, 16.937], ["Si", 1.797, 2.392, 16.938], ["Ti", 0.603, 4.432, 17.891], ["Ti", 4.19, 1.471, 17.892], ["Si", 2.996, 3.502, 18.858], ["Si", 1.796, 0.541, 18.858], ["Si", 4.187, 5.467, 19.888], ["Si", 0.604, 2.505, 19.889], ["Ti", 2.993, 1.576, 20.853], ["Ti", 1.797, 4.537, 20.853]], "upper_crystal": {"fills_the_heights_above_A": 21.334, "vectors_A": [[4.7789, 0.0, 0.0], [0.0, 5.9227, 0.0], [-2.3894, -2.8576, 2.9596]], "atoms_A": [["Ti", 0.603, 4.437, 17.894], ["Ti", 1.797, 4.333, 14.934], ["Si", 2.992, 5.158, 11.013], ["Si", 2.992, 3.3, 12.936], ["Si", 1.797, 6.262, 12.936], ["Si", 1.797, 2.404, 16.932]]}}, "notes_on_the_results": {"doubts": ["In r²SCAN the guest hardly binds to this boundary, if at all, so it wouldn't gather there. Its site lies 3.0 Å from the plane, inside a grain."]}, "run_times": ["r²SCAN relaxation between two leads, in our DFT code (66 atoms): 9 s on one H200.", "r²SCAN relaxation of a bicrystal and its third vector, in our DFT code (192 atoms): 107 s on 32 vCPUs (AMD EPYC).", "r²SCAN relaxation of a bicrystal and its third vector, in our DFT code (192 atoms): 12 s on one H200.", "r²SCAN relaxation between two leads, in our DFT code (264 atoms): 23 s on one H100.", "r²SCAN transmission in our DFT code, 2 runs (98 to 392 atoms): 88 to 535 s each on one H100.", "PBEsol transmission in our DFT code, 2 runs (98 to 392 atoms): 82 to 617 s each on one H100.", "LAK transmission in our DFT code, 2 runs (98 to 392 atoms): 114 to 867 s each on one H100.", "r²SCAN transmission in our DFT code (98 atoms): 1,299 s on 32 vCPUs (Intel Xeon).", "PBEsol transmission in our DFT code (98 atoms): 476 s on 32 vCPUs (Intel Xeon).", "LAK transmission in our DFT code (98 atoms): 1,517 s on 32 vCPUs (Intel Xeon).", "r²SCAN relaxation of a bicrystal and its third vector, in our DFT code, 2 runs (48 atoms): 20 to 43 s each on 16 vCPUs (AMD EPYC).", "r²SCAN relaxation between two leads, in our DFT code (66 atoms): 238 s on 32 vCPUs (Intel Xeon)."]}